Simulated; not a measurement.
{"material": "amorphous SiO₂/largely crystalline HfO₂ with an oxide layer of 75% Gd and 25% Zr", "family": "dipole layers between amorphous silica and largely crystalline hafnia", "design": {"dopant": "Zr", "codopant": "Gd", "share": 75}, "added_cations_1e14_per_cm2": {"Gd": 5.44, "Zr": 1.81}, "method": "Learned potentials made this structure. NEP89 quenched the two films, and PET-MAD relaxed them, and then, with every mass set to 25 u, melted the middle of the stack at 5000 K, held it at 3200 K for 4.5 ps, cooled it to 1400 K in 9 ps and then to 100 K, and relaxed it. r²SCAN in VASP at 420 eV (PAW, Γ point, dipole correction) then relaxed it for up to 12 steps, towards 0.12 eV/Å. Atoms tagged 0 stayed where the potentials put them, and those tagged 2 moved as one body. A threshold shift is the vacuum step of a blank, which is the same stack with a layer of HfO₂, less this stack's. The learned potential is poor for open 4f shells, so it melted Y in place of Gd, and only the DFT relaxation tells the two apart. There Gd is trivalent, with its 4f electrons held in the core, so their levels are left out of the gap. Our DFT code has no PAW file of Eu, Gd or Yb with 4f in the core, so VASP calculated these cells. The undoped ones are our DFT code's.", "check_against_measurements": "This method missed its check: for six elements, differences between mean shifts were 0.32 V off, where 0.25 was allowed and predicting no change gives 0.44. That supports a large change's direction, and not its size. The other quantities are unchecked. Measured with Gd alone, in other stacks: about −0.35 V from a cap of unknown dose, though +0.11 V without the gate's silicon overlayer (Caraveo-Frescas et al., Applied Physics Letters, 2012). No measured shift was compared for Zr.", "limits": "There is no silicon channel, gate metal or fixed charge, and the layer was put at the interface by hand. The potentials have no explicit long-range electrostatics. PET-MAD's energies favour large dipoles more than r²SCAN's do, so it probably exaggerates differences between layers. The slab's free faces can set its gap. The melt's height is fixed by an assumed volume for each oxide, which the added thickness mostly repeats.", "note": "This is one small glass. Its step scatters from glass to glass by 0.6 to 1.2 V, depending on the layer, so only the mean of many is a prediction. A state's shares are of its weight inside VASP's PAW spheres, and another division would give other shares.", "zero_of_the_shifts": "The blank only adds HfO₂ to HfO₂, which should shift nothing, yet its vacuum step lies 0.26 ± 0.05 V from that of the stack with no layer, for an unknown cause. So the zero of these shifts is unsure by about that much, and those from the blank were mostly more negative than the measured ones. This layer's mean shift is negative from the blank and positive from the stack with no layer, so the calculation doesn't show which way it moves a threshold.", "threshold_shift_of_all_cells_V": {"mean": -0.244, "standard_error": 0.07, "cells": 128, "mean_from_the_stack_with_no_layer": 0.021}, "r2SCAN": {"vacuum_step_hafnia_less_silica_eV": -1.303, "slab_gap_eV": 4.204, "highest_filled_state_shares": {"Si": 0.0, "O": 0.94, "Hf": 0.01, "Gd": 0.05, "Zr": 0.0}, "lowest_empty_state_shares": {"Si": 0.0, "O": 0.15, "Hf": 0.35, "Gd": 0.02, "Zr": 0.48}, "threshold_shift_V": -0.115, "largest_force_left_eV_per_angstrom": 0.174, "dopants": {"Gd": {"effective_coordination_number": 5.47, "oxygen_bond_angstrom": 2.299, "share_of_its_oxygens_on_Si": 0.48, "share_of_its_oxygens_on_Hf": 0.52}, "Zr": {"effective_coordination_number": 6.05, "oxygen_bond_angstrom": 2.149, "share_of_its_oxygens_on_Si": 0.2, "share_of_its_oxygens_on_Hf": 0.7}}, "Si_O_Si_bridges": 42, "oxygens_on_one_Si": 12, "O_O_bonds": 0}, "structure_from_the_learned_potentials": {"cell_angstrom": [10.5, 10.5, 29.0], "elements": "Si O O Si Si Si Si O O Si Si O Si O O O O O O Si O O Si O O O O Si O Si O Si O O O O O O Si O O O Si O Si O Si Si O Si O Si Si O O Si O O O O O O O Si O Si O O O O O O O O O Hf Hf Hf O O O Hf O Hf O Hf O Hf Hf Hf O O O Hf O O Hf Hf O O Hf Hf O O O Hf O O Hf O O Hf O O O O O Hf Hf O O Hf O O Hf O O Hf Hf O O O O O O O O O O O Hf O O O O O O O O Gd Gd O Gd O Gd O O Zr Gd Zr Gd O O O O", "tags": "000110000011010101110110011001011111011101001111100011011110010010101010121212222212222122112112112121211122111211212122112212222111211211211122111111111111111111111", "positions_angstrom": [[0.76, 0.581, 5.748], [4.452, 4.374, 7.914], [8.65, 3.185, 6.637], [4.187, 3.491, 11.969], [9.7, 4.711, 10.405], [4.683, 7.5, 6.447], [5.706, 1.906, 5.84], [0.191, 9.733, 6.454], [2.17, 0.05, 5.095], [8.631, 1.666, 6.048], [5.892, 8.421, 9.89], [4.521, 7.562, 10.173], [9.533, 9.768, 7.597], [2.687, 6.36, 14.731], [4.379, 6.017, 5.834], [10.496, 3.726, 11.378], [1.183, 1.844, 6.673], [9.561, 0.409, 11.554], [8.091, 4.577, 10.789], [7.297, 1.325, 13.625], [5.341, 3.475, 5.576], [5.614, 9.858, 9.074], [7.413, 3.94, 12.094], [3.704, 10.429, 7.35], [3.813, 7.754, 7.803], [1.489, 0.687, 10.611], [10.344, 6.248, 10.506], [9.352, 4.511, 7.241], [2.787, 3.875, 5.937], [1.524, 6.803, 13.705], [4.206, 8.718, 5.457], [9.369, 5.082, 14.119], [10.2, 9.961, 9.059], [8.952, 5.668, 15.603], [8.65, 0.65, 14.229], [0.961, 0.397, 13.553], [7.197, 1.58, 5.298], [6.421, 8.651, 11.42], [3.249, 4.32, 9.03], [5.836, 3.69, 11.938], [8.646, 0.603, 7.29], [3.736, 4.045, 10.522], [1.56, 3.396, 6.884], [2.054, 3.38, 8.43], [3.255, 7.297, 9.221], [3.797, 4.071, 13.395], [0.96, 7.358, 10.88], [3.113, 0.773, 10.96], [1.888, 8.019, 9.718], [7.62, 7.162, 7.596], [9.89, 1.242, 5.055], [4.726, 0.668, 8.38], [6.273, 8.943, 13.017], [3.493, 9.944, 11.737], [8.622, 8.436, 7.593], [0.142, 10.251, 10.57], [6.945, 7.372, 9.118], [3.897, 1.273, 9.603], [1.131, 8.292, 14.249], [9.582, 4.357, 8.837], [0.354, 4.46, 6.605], [0.2, 8.747, 11.363], [4.675, 0.869, 5.12], [4.265, 4.461, 6.289], [7.632, 8.316, 13.742], [3.661, 10.243, 5.725], [2.656, 5.807, 9.115], [8.454, 5.859, 7.012], [1.919, 6.892, 12.123], [5.608, 1.663, 7.457], [7.936, 2.413, 12.515], [6.298, 7.531, 6.709], [2.003, 2.686, 17.255], [6.529, 1.627, 23.943], [7.689, 8.762, 19.748], [5.091, 1.626, 22.417], [3.158, 0.703, 16.923], [10.347, 5.122, 22.413], [6.204, 10.375, 22.13], [8.974, 5.12, 23.881], [3.678, 6.882, 21.938], [10.341, 1.626, 22.414], [7.658, 5.249, 19.549], [5.089, 8.628, 22.423], [3.676, 10.379, 21.935], [7.677, 10.375, 23.515], [8.936, 3.366, 21.93], [1.341, 6.92, 19.809], [7.679, 6.874, 23.516], [7.68, 3.371, 23.513], [9.412, 8.772, 15.784], [2.291, 8.524, 19.208], [3.718, 8.631, 23.895], [9.039, 3.664, 16.518], [7.635, 2.167, 19.854], [8.929, 6.876, 21.931], [3.434, 10.063, 19.889], [8.481, 0.198, 19.852], [1.277, 8.626, 23.942], [10.206, 5.366, 20.344], [2.427, 6.876, 23.52], [8.933, 3.734, 19.896], [6.212, 3.374, 22.122], [10.112, 1.687, 20.162], [4.934, 7.198, 17.744], [5.87, 2.11, 18.839], [0.963, 3.374, 22.122], [6.535, 5.122, 23.943], [0.472, 1.551, 18.192], [1.23, 0.146, 16.786], [6.63, 9.012, 16.377], [2.428, 3.374, 23.516], [6.962, 0.331, 18.339], [9.645, 10.366, 18.312], [0.956, 6.876, 22.129], [5.024, 8.782, 20.251], [0.954, 10.377, 22.129], [8.837, 7.059, 19.602], [2.424, 10.377, 23.519], [8.97, 8.626, 23.886], [7.198, 3.712, 17.228], [6.02, 8.814, 18.44], [3.72, 1.626, 23.892], [3.685, 3.372, 21.934], [3.288, 3.998, 18.105], [6.204, 6.877, 22.132], [1.283, 5.123, 23.942], [10.341, 8.627, 22.415], [5.096, 5.123, 22.418], [3.61, 1.14, 15.05], [3.155, 8.881, 16.021], [10.277, 8.339, 20.399], [8.926, 10.377, 21.928], [2.371, 5.395, 19.087], [4.838, 1.368, 20.264], [6.53, 8.625, 23.945], [2.238, 0.925, 19.053], [9.544, 1.81, 16.586], [1.277, 1.629, 23.944], [4.546, 2.258, 17.31], [7.747, 7.491, 15.686], [0.001, 7.054, 18.27], [3.723, 5.125, 23.887], [8.97, 1.621, 23.888], [6.586, 2.185, 14.775], [7.991, 4.966, 13.262], [9.841, 3.582, 14.529], [6.182, 6.214, 15.654], [10.048, 3.628, 18.225], [10.352, 2.09, 12.787], [2.896, 9.946, 13.824], [7.618, 7.052, 17.805], [0.922, 8.553, 16.788], [6.348, 0.1, 13.119], [4.651, 3.101, 15.122], [3.509, 1.988, 11.994], [4.214, 4.902, 16.62], [4.316, 7.235, 15.637], [9.838, 9.421, 13.453], [6.167, 5.475, 17.786], [8.282, 0.083, 16.46], [4.438, 10.135, 18.102], [4.975, 8.38, 13.88], [0.095, 5.985, 13.61], [5.143, 4.114, 19.065]]}, "structure_after_r2SCAN": {"cell_angstrom": [10.5, 10.5, 29.0], "elements": "Si O O Si Si Si Si O O Si Si O Si O O O O O O Si O O Si O O O O Si O Si O Si O O O O O O Si O O O Si O Si O Si Si O Si O Si Si O O Si O O O O O O O Si O Si O O O O O O O O O Hf Hf Hf O O O Hf O Hf O Hf O Hf Hf Hf O O O Hf O O Hf Hf O O Hf Hf O O O Hf O O Hf O O Hf O O O O O Hf Hf O O Hf O O Hf O O Hf Hf O O O O O O O O O O O Hf O O O O O O O O Gd Gd O Gd O Gd O O Zr Gd Zr Gd O O O O", "tags": "000110000011010101110110011001011111011101001111100011011110010010101010121212222212222122112112112121211122111211212122112212222111211211211122111111111111111111111", "positions_angstrom": [[0.76, 0.581, 5.748], [4.452, 4.374, 7.914], [8.65, 3.185, 6.637], [4.104, 3.595, 11.974], [9.654, 4.869, 10.363], [4.683, 7.5, 6.447], [5.706, 1.906, 5.84], [0.191, 9.733, 6.454], [2.17, 0.05, 5.095], [8.631, 1.666, 6.048], [5.872, 8.451, 9.877], [4.502, 7.59, 10.176], [9.533, 9.768, 7.597], [2.594, 6.598, 14.65], [4.379, 6.017, 5.834], [10.455, 3.963, 11.397], [1.183, 1.844, 6.673], [9.562, 0.624, 11.49], [8.032, 4.772, 10.724], [7.235, 1.551, 13.53], [5.341, 3.475, 5.576], [5.6, 9.873, 9.053], [7.32, 4.178, 12.03], [3.704, 10.429, 7.35], [3.813, 7.754, 7.803], [1.501, 0.793, 10.509], [10.266, 6.418, 10.397], [9.352, 4.511, 7.241], [2.787, 3.875, 5.937], [1.429, 7.069, 13.65], [4.206, 8.718, 5.457], [9.218, 5.43, 14.042], [10.185, 10.022, 9.04], [8.765, 6.026, 15.512], [8.623, 0.917, 14.093], [0.92, 0.635, 13.53], [7.197, 1.58, 5.298], [6.385, 8.776, 11.395], [3.229, 4.351, 9.011], [5.744, 3.888, 11.973], [8.646, 0.603, 7.29], [3.684, 4.092, 10.51], [1.56, 3.396, 6.884], [2.054, 3.38, 8.43], [3.235, 7.326, 9.217], [3.665, 4.213, 13.369], [0.894, 7.51, 10.816], [3.101, 0.869, 10.908], [1.875, 8.091, 9.66], [7.62, 7.162, 7.596], [9.89, 1.242, 5.055], [4.726, 0.668, 8.38], [6.191, 9.164, 12.962], [3.47, 10.034, 11.677], [8.622, 8.436, 7.593], [0.126, 10.415, 10.524], [6.932, 7.401, 9.118], [3.926, 1.348, 9.578], [1.078, 8.566, 14.188], [9.582, 4.357, 8.837], [0.354, 4.46, 6.605], [0.17, 8.91, 11.308], [4.675, 0.869, 5.12], [4.265, 4.461, 6.289], [7.54, 8.587, 13.728], [3.661, 10.243, 5.725], [2.629, 5.84, 9.089], [8.454, 5.859, 7.012], [1.827, 7.039, 12.071], [5.608, 1.663, 7.457], [7.847, 2.657, 12.444], [6.298, 7.531, 6.709], [1.803, 3.146, 17.211], [6.264, 2.124, 23.854], [7.459, 9.225, 19.602], [4.826, 2.122, 22.328], [2.943, 1.259, 16.876], [10.081, 5.618, 22.324], [5.938, 10.871, 22.041], [8.709, 5.616, 23.792], [3.412, 7.378, 21.849], [10.076, 2.122, 22.325], [7.452, 5.664, 19.48], [4.823, 9.124, 22.334], [3.41, 10.876, 21.846], [7.411, 10.871, 23.426], [8.67, 3.862, 21.841], [1.121, 7.392, 19.769], [7.414, 7.37, 23.426], [7.414, 3.867, 23.424], [9.27, 9.147, 15.75], [2.053, 9.002, 19.159], [3.453, 9.128, 23.806], [8.796, 4.062, 16.43], [7.412, 2.645, 19.781], [8.664, 7.372, 21.841], [3.183, 10.556, 19.818], [8.234, 0.664, 19.758], [1.012, 9.123, 23.853], [9.982, 5.832, 20.27], [2.161, 7.372, 23.43], [8.746, 4.178, 19.827], [5.947, 3.87, 22.033], [9.867, 2.182, 20.089], [4.807, 7.623, 17.724], [5.652, 2.6, 18.804], [0.698, 3.87, 22.033], [6.27, 5.618, 23.854], [0.248, 2.009, 18.116], [1.066, 0.588, 16.745], [6.473, 9.378, 16.358], [2.163, 3.87, 23.427], [6.708, 0.816, 18.273], [9.404, 10.873, 18.24], [0.69, 7.372, 22.04], [4.773, 9.283, 20.18], [0.688, 10.873, 22.04], [8.631, 7.513, 19.518], [2.159, 10.873, 23.43], [8.705, 9.122, 23.796], [6.915, 4.101, 17.08], [5.751, 9.321, 18.373], [3.454, 2.123, 23.802], [3.419, 3.869, 21.845], [3.087, 4.498, 18.024], [5.939, 7.373, 22.042], [1.017, 5.62, 23.853], [10.075, 9.123, 22.326], [4.83, 5.62, 22.329], [3.566, 1.561, 15.05], [3.038, 9.172, 15.94], [10.033, 8.822, 20.32], [8.66, 10.873, 21.839], [2.149, 5.903, 18.967], [4.599, 1.85, 20.197], [6.265, 9.121, 23.856], [1.978, 1.408, 19.024], [9.396, 2.246, 16.473], [1.012, 2.126, 23.855], [4.322, 2.76, 17.294], [7.63, 7.871, 15.697], [-0.191, 7.5, 18.237], [3.458, 5.621, 23.798], [8.704, 2.117, 23.799], [6.595, 2.337, 14.786], [7.843, 5.242, 13.185], [9.691, 3.947, 14.488], [6.066, 6.584, 15.639], [9.794, 4.065, 18.125], [10.278, 2.336, 12.844], [2.91, 10.293, 13.8], [7.534, 7.399, 17.727], [0.823, 8.952, 16.737], [6.28, 0.336, 13.012], [4.72, 3.513, 15.132], [3.486, 2.06, 11.99], [4.056, 5.373, 16.567], [4.177, 7.538, 15.588], [9.76, 9.612, 13.382], [6.007, 5.915, 17.769], [8.075, 0.522, 16.345], [4.175, 10.617, 18.03], [4.893, 8.646, 13.835], [-0.075, 6.361, 13.547], [4.91, 4.589, 19.029]]}, "run_times": ["melt and quench of 2 cells with the learned potential PET-MAD, 64 runs (165 atoms): 2,067 to 12,737 s each on 4 vCPUs (AMD EPYC, Intel Xeon).", "r²SCAN relaxation in VASP, 128 runs (165 atoms): 1,001 to 4,158 s each on 16 vCPUs (AMD EPYC, Intel Xeon).", "HSE06 single point in VASP, 4 runs (165 atoms): 1,374 to 1,859 s each on 16 vCPUs (AMD EPYC, Intel Xeon)."]}